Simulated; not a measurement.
{"series": "Ti in place of Ni at the grain boundaries of NiSi2 (fluorite)", "what_changes": "the boundary", "about": "These values are gathered from the members' own records, and the series may have further members that aren't given here. A pair of members is compared in the methods that have both. The methods disagree on it if two put it in opposite orders, each by more than any stated margin, and it's otherwise too close to tell if one is within that margin. Signs are counted likewise. A percentage is null where the mean size is within the margin. Agreement between methods doesn't show that they're right.", "quantities": [{"quantity": "segregation energy, in eV: the guest's lowest form at the boundary less its lowest in the bulk, so negative where it's bound", "methods_and_checks": ["r²SCAN relaxations, from a learned potential's search, with the other methods as single points on those structures, scaled to their own lattices. They're at 0 K, with one guest in a small periodic cell. A guest is kept to its named sort of site, in the bulk too, though it may prefer another. In our tests on 6 cases in conducting compounds, twice the area moved the lowest segregation energy by 0.03 eV on average (3% of the mean size, and at most 0.05 eV), and the change in the work of separation by 0.02 eV on average (2% of the mean size, and at most 0.03 eV). Harder searches on other potentials found a form over 0.05 eV lower, in the bulk or at the boundary, in 1 of 20 random cases, and on the faces in 1 of 20. The wider cells were of NiAl, RuAl and TiN, the searches were in those, ZrN and TaN, and neither had a silicide or an antisite. Too few measurements could be compared to pass or fail our segregation energies in conducting compounds. Against the only one, a loosely measured free energy in NiAl, r²SCAN bound the guest too strongly, by 438% of the measured size."], "members": [{"member": "Σ3 (111)[1-10] symmetric tilt boundary", "note": "A form at the boundary that relaxed about 0.9 eV lower isn't counted, since in it the guest and another defect lie apart.", "r²SCAN": -0.9, "PBEsol": -0.71, "RPBE": -0.65}, {"member": "Σ11 (113)[1-10] symmetric tilt boundary", "r²SCAN": -0.95, "PBEsol": -0.84, "RPBE": -0.84}, {"member": "Σ5 (310)[001] symmetric tilt boundary", "r²SCAN": -2.11, "PBEsol": -1.82, "RPBE": -1.79}, {"member": "Σ5 (210)[001] symmetric tilt boundary", "r²SCAN": -2.05, "PBEsol": -1.61, "RPBE": -1.55}], "agreement": {"margin": 0.05, "all methods": {"on_each_member's_sign": {"agree": 4, "disagree": 0}, "on_each_pair's_order": {"agree": 5, "disagree": 0, "too_close_to_tell": 1}}, "PBEsol against r²SCAN": {"on_each_member's_sign": {"agree": 4, "disagree": 0}, "on_each_pair's_order": {"agree": 5, "disagree": 0, "too_close_to_tell": 1}, "mean_difference": 0.257, "mean_absolute_difference_as_percent_of_the_mean_size": 17.1, "mean_absolute_difference_in_changes_between_members_as_percent_of_their_mean_size": 23.0}, "RPBE against r²SCAN": {"on_each_member's_sign": {"agree": 4, "disagree": 0}, "on_each_pair's_order": {"agree": 5, "disagree": 0, "too_close_to_tell": 1}, "mean_difference": 0.295, "mean_absolute_difference_as_percent_of_the_mean_size": 19.6, "mean_absolute_difference_in_changes_between_members_as_percent_of_their_mean_size": 26.2}}}, {"quantity": "change in the ideal work of separation, in eV for each guest, when the boundary is parted into two free faces, with the guest in its lowest form on or just under either face", "methods_and_checks": ["r²SCAN relaxations, from a learned potential's search, with the other methods as single points on those structures, scaled to their own lattices. They're at 0 K, with one guest in a small periodic cell. A guest is kept to its named sort of site, in the bulk too, though it may prefer another. In our tests on 6 cases in conducting compounds, twice the area moved the lowest segregation energy by 0.03 eV on average (3% of the mean size, and at most 0.05 eV), and the change in the work of separation by 0.02 eV on average (2% of the mean size, and at most 0.03 eV). Harder searches on other potentials found a form over 0.05 eV lower, in the bulk or at the boundary, in 1 of 20 random cases, and on the faces in 1 of 20. The wider cells were of NiAl, RuAl and TiN, the searches were in those, ZrN and TaN, and neither had a silicide or an antisite. Too few measurements could be compared to pass or fail our changes to cohesion in conducting compounds. r²SCAN had the right sign for 0 of 2 guests that mechanical tests find to strengthen NiAl's boundaries, or for 2 of 2 with the guest left where the cut finds it. No other compound was checked."], "members": [{"member": "Σ3 (111)[1-10] symmetric tilt boundary", "note": "A form at the boundary that relaxed about 0.9 eV lower isn't counted, since in it the guest and another defect lie apart.", "r²SCAN": 0.9, "PBEsol": 1.04, "RPBE": 0.88}, {"member": "Σ11 (113)[1-10] symmetric tilt boundary", "r²SCAN": -0.49, "PBEsol": -0.48, "RPBE": -0.35}, {"member": "Σ5 (310)[001] symmetric tilt boundary", "note": "A form that counts on the faces moves three or more of the host's atoms by over 0.6 Å in this narrow cell, so its energy may depend on the coverage. So its faces are metastable, and the value of a guest that disturbs them is unsure by up to about 0.9 eV. ", "r²SCAN": -0.06, "PBEsol": -0.14, "RPBE": 0.05}, {"member": "Σ5 (210)[001] symmetric tilt boundary", "r²SCAN": -0.05, "PBEsol": -0.14, "RPBE": -0.15}], "agreement": {"margin": 0.05, "all methods": {"on_each_member's_sign": {"agree": 2, "disagree": 0, "too_close_to_tell": 2}, "on_each_pair's_order": {"agree": 5, "disagree": 0, "too_close_to_tell": 1}}, "PBEsol against r²SCAN": {"on_each_member's_sign": {"agree": 3, "disagree": 0, "too_close_to_tell": 1}, "on_each_pair's_order": {"agree": 5, "disagree": 0, "too_close_to_tell": 1}, "mean_difference": -0.005, "mean_absolute_difference_as_percent_of_the_mean_size": 21.3, "mean_absolute_difference_in_changes_between_members_as_percent_of_their_mean_size": 18.7}, "RPBE against r²SCAN": {"on_each_member's_sign": {"agree": 2, "disagree": 0, "too_close_to_tell": 2}, "on_each_pair's_order": {"agree": 5, "disagree": 0, "too_close_to_tell": 1}, "mean_difference": 0.0325, "mean_absolute_difference_as_percent_of_the_mean_size": 24.7, "mean_absolute_difference_in_changes_between_members_as_percent_of_their_mean_size": 20.3}}}]}